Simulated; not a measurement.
{"formula": "VNi9Sn2", "space_group": "P4/mmm", "property": "optical response and colour of a metal", "method": {"name": "r²SCAN", "program": "dft", "known_error": "In our tests on 21 metals, its reflectance near 633 nm missed the measured one by 4 percentage points in the median, but by 19 to 28 in copper, TiN and AuAl₂, and in an earlier test by 38 in VN."}, "notes": ["The spectrum is that of independent particles, without local fields or spin–orbit coupling. The free electrons' damping isn't calculated, but taken as 0.1 eV. The transitions between bands are smeared by 0.1 eV, and their lifetimes, which would smooth peaks and dips, are left out.", "A reflectance is a flat surface's at normal incidence, and the colour is that of its mirror reflection in daylight. They and ε are means over polarisations. The film is free-standing and has that mean ε, and the sunlight is AM1.5G. The sphere is far smaller than the wavelength, and a value for a range is a mean over photon energy.", "The lowest plasmon is taken as the first energy at which ε₁ rises through zero with an ε₂ under 2, or under 5 if that zero is sharp. The strongest peak of energy loss can lie far higher. Over 8 eV ε₁ often grazes zero, so the plasmon can be many eV wide, and another zero could have counted. Its energy hasn't been tested against measurement."], "structure": {"cell": {"a": 3.643, "c": 10.827}, "sites": [["V", "1a", 0, 0, 0], ["Ni", "1c", 0.5, 0.5, 0], ["Ni", "2e", 0, 0.5, 0.5], ["Ni", "2h", 0.5, 0.5, 0.3267], ["Ni", "4i", 0, 0.5, 0.1516], ["Sn", "2g", 0, 0, 0.3285]], "relaxed_in": "r²SCAN", "starting_structure": "a calculated one, made by putting other elements into a structure from the Materials Project or the Crystallography Open Database and relaxing it with the learned potential PET-OMat"}, "values": {"unscreened_plasma_energy_of_free_electrons_eV": 2.06, "least_unscreened_plasma_energy_over_polarisations_eV": 1.66, "polarisation_of_plasmon_and_onset": "across c", "lowest_plasmon_eV": 15.91, "interband_onset_eV": null, "reflectance_percent": {"450 nm": 61, "550 nm": 67, "633 nm": 67, "650 nm": 68}, "permittivity_at_633_nm": {"ε1": -10, "ε2": 27}, "interband_ε2": {"0.5 eV": 54, "0.75 eV": 70, "1 eV": 70, "1.25 eV": 67, "1.5 eV": 49, "2 eV": 27, "3 eV": 12, "5 eV": 7.1}, "plasmonic_quality_−ε1/ε2_at_633_nm": 0.38, "colour_CIELAB": {"L*": 85, "a*": -1, "b*": 5, "C*": 5}, "sunlight_absorbed_by_an_opaque_piece_percent": 34, "daylight_through_a_10_nm_film_percent": 18, "width_of_hyperbolic_range_eV": 0.0, "absorption_of_a_small_sphere_in_water_um2_per_um3": {"400 to 700 nm": 15, "700 to 1350 nm": 2.7}, "mean_interband_ε2_from_800_to_2500_nm": 66}, "ground_state": {"method": "r²SCAN", "program": "dft", "energy_above_hull_meV_per_atom": 6, "magnetic_order": "none"}, "notes_on_the_results": {"notes": ["The free electrons' plasma energy is 2.06 eV (2.2 across c and 1.7 along c). The plasmon is given for light polarised across c, where the crystal conducts best. That polarisation's ε₁ first rises through zero at 0.22 eV, but with an ε₂ of 78 that is too damped to count as a plasmon. The lowest zero that is sharp, or has little loss, is the plasmon at 15.91 eV.", "Up to 8 eV, the mean ε₂ of the transitions between bands has a local peak of 74 at 0.9 eV. For light polarised across c, the ε₂ of the transitions between bands is already over 1 at 0.3 eV, the lowest energy that is looked at, so no onset is given. A clear window, in which it stays under 1 just above the plasmon, is looked for only where the plasmon lies under 5 eV.", "At 633 nm, depending on the polarisation, it reflects 69% across c and 62% along c, a contrast of 6 points by the unrounded values.", "The absorption of a small sphere of it in water has no strong, clear peak between 0.5 and 5 eV, but rises to 63 μm² per μm³ by 5 eV. The sphere's plasmon needs ε₁ near −3.5 and a small ε₂.", "From 5.41 eV to 5.62 eV, ε₁ is negative for one polarisation and positive for another, and that is the widest of several such stretches. But to count as hyperbolic it has to be larger in size than ε₂ in both, and no such range is 0.05 eV wide. Within that stretch it comes nearest at 5.48 eV, where ε is 0.12 + 7.4i across c and −0.75 + 7.5i along c."]}, "run_times": {"this_property": ["r²SCAN single point with independent-particle optics (12 atoms, 392 k-points, 202 bands, k·p interpolation between the k-points): 3.3 min on 4 vCPUs (AMD EPYC)."]}}